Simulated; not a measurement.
{"formula": "Hf4C2AsTe", "space_group": "P-6m2", "property": "Bader charges", "method": {"name": "r²SCAN, with Bader's analysis of the density", "program": "our DFT code", "known_error": "In our tests on over 100 crystals, our DFT code's and VASP's mean charges of an element differed by 0.01 e in the median, and by about 0.3 e at most, in perchlorates, where our DFT code's match a calculation with all the electrons."}, "notes": ["Sites are numbered by element in the order of the structure's list, and are given only where an element's atoms differ by 0.05 e or more.", "A Bader charge is not an oxidation state: in a salt it's usually smaller, and in an alloy it also counts how the atoms share the space.", "Our own script averages the atoms' charges, and gives any maximum of the density on a bond between two like atoms of a non-metal or metalloid to those atoms.", "Electrons between the atoms, as in an electride, count as an atom's unless the density has a maximum there.", "The values leave out spin–orbit coupling."], "structure": {"cell": {"a": 3.475, "c": 12.736}, "sites": [["Hf", "2g", 0, 0, 0.3325], ["Hf", "2h", "1/3", "2/3", 0.1445], ["C", "2i", "2/3", "1/3", 0.2402], ["As", "1a", 0, 0, 0], ["Te", "1d", "1/3", "2/3", 0.5]], "relaxed_in": "r²SCAN", "starting_structure": "a calculated one from the Open Quantum Materials Database"}, "values": {"mean_charges_e": {"Hf": 1.79, "C": -2.25, "As": -1.5, "Te": -1.17}, "charges_of_unlike_sites_e": {"Hf1": 1.74, "Hf2": 1.85}, "mean_basin_volumes_Å3": {"Hf": 12.9, "C": 15.2, "As": 23.4, "Te": 27.6}}, "ground_state": {"method": "r²SCAN", "program": "our DFT code", "energy_above_hull_meV_per_atom": 48, "magnetic_order": "none"}, "run_times": {"this_property": ["Our DFT code, r²SCAN single point with Bader charges (8 atoms, 784 k-points): 35 s on 4 vCPUs (AMD EPYC)."]}}